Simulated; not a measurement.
{"formula": "TaNi2Te2Se", "space_group": "P2_1/m", "property": "band gap", "method": {"name": "HSE06, without phonons or spin–orbit coupling, but for the values that name the coupling", "program": "dft", "known_error": "In our tests HSE06 closed several narrow gaps, of up to 0.3 eV, and an optical one of 0.75 eV. A zero can also be false where the real crystal has a lower symmetry."}, "notes": ["The calculation keeps the crystal's symmetry, so it could miss a gap that needs orbitals or charges to order, or atoms to pair."], "values": {"band_gap_eV": 0.0, "band_gap_with_spin_orbit_eV": 0.0}, "structure": {"cell": {"a": 7.346, "b": 3.698, "c": 10.045, "beta": 108.1}, "sites": [["Ni", "2e", 0.0448, 0.25, 0.433], ["Ni", "2e", 0.592, 0.25, 0.0879], ["Ta", "2e", 0.2115, 0.25, 0.7065], ["Te", "2e", 0.7126, 0.25, 0.4918], ["Te", "2e", 0.9606, 0.25, 0.1656], ["Se", "2e", 0.5583, 0.25, 0.8441]], "relaxed_in": "r²SCAN+rVV10", "starting_structure": "a calculated one, made by putting other elements into a structure from the Materials Project or the Crystallography Open Database and relaxing it with the learned potential PET-OMat"}, "ground_state": {"method": "r²SCAN+rVV10", "program": "dft", "energy_above_hull_meV_per_atom": 18, "band_gap_eV": 0.0, "band_gap_with_spin_orbit_eV": 0.0, "magnetic_order": "none"}, "notes_on_the_results": {"notes": ["When HSE06 is made self-consistent with spin–orbit coupling, there is still no gap."]}, "run_times": {"this_property": ["HSE06 single point with band energies (12 atoms, 70 k-points, bands at 11 k-points): 88 s on 16 vCPUs (Intel Xeon).", "HSE06 single point (12 atoms, 70 k-points): 28 s on 16 vCPUs (AMD EPYC).", "r²SCAN+SOC single point with band energies (12 atoms, 120 k-points, with a search for the band edges over many further k-points): 19 s on 16 vCPUs (AMD EPYC).", "HSE06+SOC single point with band energies (12 atoms, 70 k-points, bands at 3 k-points): 3.7 min on 32 vCPUs (AMD EPYC).", "r²SCAN single point (12 atoms, 36 k-points): 21 s on 4 vCPUs (Intel Xeon).", "r²SCAN single point (12 atoms, 336 k-points): 11 s on 16 vCPUs (AMD EPYC).", "r²SCAN single point with band energies (12 atoms, 168 k-points, bands at 270 k-points): 26 s on 16 vCPUs (Intel Xeon).", "Together these used 2.8 vCPU-hours."]}}